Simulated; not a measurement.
{"series": "Loss of L from ZrF4L as a neutral molecule, in the gas", "what_changes": "the ligand L", "about": "These values are gathered from the members' own records, and the series may have further members that aren't given here. A pair of members is compared in the methods that have both. The methods disagree on it if two put it in opposite orders, each by more than any stated margin, and it's otherwise too close to tell if one is within that margin. Signs are counted likewise. A percentage is null where the mean size is within the margin. Agreement between methods doesn't show that they're right.", "quantities": [{"quantity": "the reaction's enthalpy at 298 K, in kJ/mol", "methods_and_checks": ["Single points, in Gaussian bases, on PBE0-D3(BJ) structures, with shared vibrational and spin–orbit terms. CCSD(T) is in a triple-zeta basis, with MP2's correction to quadruple zeta. A member may never have been made. The check that follows covers only the members that are marked as within it. On 25 measured binding enthalpies of neutral ligands (mostly CO on transition metals, and amines and ethers on group 13), ωB97M-V is off by a mean of 13 kJ/mol (12%), and misses the marks that were set beforehand."], "members": [{"member": "ZrF4(C2H4) (L = C2H4, ethylene)", "ωB97M-V": 30.9, "PBE0-D3(BJ)": 28.1, "r²SCAN-D4": 30.8, "ωB97M(2)": 30.3, "CCSD(T)": 30.3}, {"member": "ZrF4(CO) (L = CO, carbonyl)", "ωB97M-V": 25.8, "PBE0-D3(BJ)": 25.4, "r²SCAN-D4": 27.3, "ωB97M(2)": 27.8, "CCSD(T)": 26.8}, {"member": "ZrF4(PH3) (L = PH3, phosphine)", "ωB97M-V": 35.7, "PBE0-D3(BJ)": 37.4, "r²SCAN-D4": 36.9, "ωB97M(2)": 38.2, "CCSD(T)": 37.9}, {"member": "ZrF4(PMe3) (L = PMe3, trimethylphosphine)", "ωB97M-V": 78.0, "PBE0-D3(BJ)": 82.8, "r²SCAN-D4": 80.5, "ωB97M(2)": 80.4, "CCSD(T)": 80.7}, {"member": "ZrF4(AsH3) (L = AsH3, arsine)", "ωB97M-V": 27.5, "PBE0-D3(BJ)": 27.4, "r²SCAN-D4": 26.5, "ωB97M(2)": 29.9, "CCSD(T)": 29.0}, {"member": "ZrF4(NH3) (L = NH3, ammine)", "ωB97M-V": 93.4, "PBE0-D3(BJ)": 89.8, "r²SCAN-D4": 91.4, "ωB97M(2)": 93.8, "CCSD(T)": 95.5}, {"member": "ZrF4(NH2Me) (L = NH2Me, methylamine)", "ωB97M-V": 104.1, "PBE0-D3(BJ)": 99.3, "r²SCAN-D4": 102.1, "ωB97M(2)": 105.4, "CCSD(T)": 108.4}, {"member": "ZrF4(NHMe2) (L = NHMe2, dimethylamine)", "ωB97M-V": 109.5, "PBE0-D3(BJ)": 102.7, "r²SCAN-D4": 106.2, "ωB97M(2)": 111.5, "CCSD(T)": 115.7}, {"member": "ZrF4(NMe3) (L = NMe3, trimethylamine)", "ωB97M-V": 111.1, "PBE0-D3(BJ)": 101.9, "r²SCAN-D4": 106.2, "ωB97M(2)": 113.3, "CCSD(T)": 118.5}, {"member": "ZrF4(py) (L = py, pyridine)", "ωB97M-V": 102.0, "PBE0-D3(BJ)": 96.9, "r²SCAN-D4": 99.4, "ωB97M(2)": 104.0, "CCSD(T)": 106.6}, {"member": "ZrF4(NCMe) (L = NCMe, acetonitrile)", "ωB97M-V": 71.1, "PBE0-D3(BJ)": 67.6, "r²SCAN-D4": 70.4, "ωB97M(2)": 71.9, "CCSD(T)": 73.2}, {"member": "ZrF4(OH2) (L = OH2, aqua)", "ωB97M-V": 69.4, "PBE0-D3(BJ)": 63.5, "r²SCAN-D4": 68.6, "ωB97M(2)": 68.5, "CCSD(T)": 69.8}, {"member": "ZrF4(OMe2) (L = OMe2, dimethyl ether)", "ωB97M-V": 83.4, "PBE0-D3(BJ)": 73.9, "r²SCAN-D4": 79.4, "ωB97M(2)": 84.4, "CCSD(T)": 88.3}, {"member": "ZrF4(thf) (L = thf, tetrahydrofuran)", "ωB97M-V": 94.3, "PBE0-D3(BJ)": 85.1, "r²SCAN-D4": 90.4, "ωB97M(2)": 94.9, "CCSD(T)": 98.9}, {"member": "ZrF4(SMe2) (L = SMe2, dimethyl sulfide)", "ωB97M-V": 68.9, "PBE0-D3(BJ)": 67.9, "r²SCAN-D4": 70.0, "ωB97M(2)": 70.4, "CCSD(T)": 70.6}], "agreement": {"margin": 4.0, "all methods": {"on_each_member's_sign": {"agree": 15, "disagree": 0}, "on_each_pair's_order": {"agree": 92, "disagree": 1, "too_close_to_tell": 12}}, "PBE0-D3(BJ) against ωB97M-V": {"on_each_member's_sign": {"agree": 15, "disagree": 0}, "on_each_pair's_order": {"agree": 92, "disagree": 1, "too_close_to_tell": 12}, "mean_difference": -3.69, "mean_absolute_difference_as_percent_of_the_mean_size": 6.2, "mean_absolute_difference_in_changes_between_members_as_percent_of_their_mean_size": 13.9}, "r²SCAN-D4 against ωB97M-V": {"on_each_member's_sign": {"agree": 15, "disagree": 0}, "on_each_pair's_order": {"agree": 95, "disagree": 0, "too_close_to_tell": 10}, "mean_difference": -1.27, "mean_absolute_difference_as_percent_of_the_mean_size": 2.9, "mean_absolute_difference_in_changes_between_members_as_percent_of_their_mean_size": 7.5}, "ωB97M(2) against ωB97M-V": {"on_each_member's_sign": {"agree": 15, "disagree": 0}, "on_each_pair's_order": {"agree": 95, "disagree": 0, "too_close_to_tell": 10}, "mean_difference": 1.31, "mean_absolute_difference_as_percent_of_the_mean_size": 2.0, "mean_absolute_difference_in_changes_between_members_as_percent_of_their_mean_size": 3.5}, "CCSD(T) against ωB97M-V": {"on_each_member's_sign": {"agree": 15, "disagree": 0}, "on_each_pair's_order": {"agree": 96, "disagree": 0, "too_close_to_tell": 9}, "mean_difference": 3.01, "mean_absolute_difference_as_percent_of_the_mean_size": 4.2, "mean_absolute_difference_in_changes_between_members_as_percent_of_their_mean_size": 7.3}}}, {"quantity": "the length of the bond that breaks, in Å", "methods_and_checks": ["Relaxed in PBE0-D3(BJ), in the DFT code. On 33 measured gas-phase bond lengths, PBE0-D3(BJ) is off by a mean of 0.009 Å (0.5%), and passes the marks that were set beforehand."], "members": [{"member": "ZrF4(CO) (L = CO, carbonyl)", "PBE0-D3(BJ)": 2.732}, {"member": "ZrF4(PH3) (L = PH3, phosphine)", "PBE0-D3(BJ)": 2.994}, {"member": "ZrF4(PMe3) (L = PMe3, trimethylphosphine)", "PBE0-D3(BJ)": 2.873}, {"member": "ZrF4(AsH3) (L = AsH3, arsine)", "PBE0-D3(BJ)": 3.117}, {"member": "ZrF4(NH3) (L = NH3, ammine)", "PBE0-D3(BJ)": 2.458}, {"member": "ZrF4(NH2Me) (L = NH2Me, methylamine)", "PBE0-D3(BJ)": 2.437}, {"member": "ZrF4(NHMe2) (L = NHMe2, dimethylamine)", "PBE0-D3(BJ)": 2.442}, {"member": "ZrF4(NMe3) (L = NMe3, trimethylamine)", "PBE0-D3(BJ)": 2.464}, {"member": "ZrF4(py) (L = py, pyridine)", "PBE0-D3(BJ)": 2.445}, {"member": "ZrF4(NCMe) (L = NCMe, acetonitrile)", "PBE0-D3(BJ)": 2.448}, {"member": "ZrF4(OH2) (L = OH2, aqua)", "PBE0-D3(BJ)": 2.394}, {"member": "ZrF4(OMe2) (L = OMe2, dimethyl ether)", "PBE0-D3(BJ)": 2.37}, {"member": "ZrF4(thf) (L = thf, tetrahydrofuran)", "PBE0-D3(BJ)": 2.325}, {"member": "ZrF4(SMe2) (L = SMe2, dimethyl sulfide)", "PBE0-D3(BJ)": 2.852}]}]}